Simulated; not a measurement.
{"material": "amorphous SiO₂/largely crystalline HfO₂ with an oxide layer of 75% Sc and 25% Ga", "family": "dipole layers between amorphous silica and largely crystalline hafnia", "design": {"dopant": "Ga", "codopant": "Sc", "share": 75}, "added_cations_1e14_per_cm2": {"Ga": 1.81, "Sc": 5.44}, "method": "Learned potentials made this structure. NEP89 quenched the two films, and PET-MAD relaxed them, and then, with every mass set to 25 u, melted the middle of the stack at 5000 K, held it at 3200 K for 4.5 ps, cooled it to 1400 K in 9 ps and then to 100 K, and relaxed it. r²SCAN at 500 eV (PAW, Γ point, dipole correction) then relaxed it for up to 12 steps, towards 0.12 eV/Å. Atoms tagged 0 stayed where the potentials put them, and those tagged 2 moved as one body. The undoped stacks' and crystalline oxides' values were calculated beforehand in the DFT code, with the same PAW files. A threshold shift is the vacuum step of a blank, which is the same stack with a layer of HfO₂, less this stack's.", "check_against_measurements": "This method missed its check: for six elements, differences between mean shifts were 0.32 V off, where 0.25 was allowed and predicting no change gives 0.44. That supports a large change's direction, and not its size. The other quantities are unchecked. No measured shift was compared for Ga. Measured with Sc alone, in other stacks: −0.05 V for a whole film of its oxide, with fixed charge taken out (Adachi et al., ECS Transactions 11(4), 157, 2007).", "limits": "There is no silicon channel, gate metal or fixed charge, and the layer was put at the interface by hand. The potentials have no explicit long-range electrostatics. PET-MAD's energies favour large dipoles more than r²SCAN's do, so it probably exaggerates differences between layers. The slab's free faces can set its gap. The melt's height is fixed by an assumed volume for each oxide, which the added thickness mostly repeats.", "note": "This is one small glass. Its step scatters from glass to glass by 0.6 to 1.2 V, depending on the layer, so only the mean of many is a prediction. A state's shares are as the DFT code divides it among the atoms, and another division would give other shares.", "zero_of_the_shifts": "The blank only adds HfO₂ to HfO₂, which should shift nothing, yet its vacuum step lies 0.26 ± 0.05 V from that of the stack with no layer, for an unknown cause. So the zero of these shifts is unsure by about that much, and those from the blank were mostly more negative than the measured ones. This layer's mean shift is negative from the blank and positive from the stack with no layer, so the calculation doesn't show which way it moves a threshold.", "threshold_shift_of_all_cells_V": {"mean": -0.206, "standard_error": 0.065, "cells": 125, "mean_from_the_stack_with_no_layer": 0.062}, "r2SCAN": {"vacuum_step_hafnia_less_silica_eV": -1.4, "slab_gap_eV": 4.366, "highest_filled_state_shares": {"Si": 0.02, "O": 0.95, "Hf": 0.03, "Ga": 0.0, "Sc": 0.01}, "lowest_empty_state_shares": {"Si": 0.0, "O": 0.39, "Hf": 0.6, "Ga": 0.0, "Sc": 0.01}, "threshold_shift_V": -0.005, "largest_force_left_eV_per_angstrom": 0.104, "dopants": {"Ga": {"effective_coordination_number": 3.86, "oxygen_bond_angstrom": 1.857, "share_of_its_oxygens_on_Si": 0.5, "share_of_its_oxygens_on_Hf": 0.38}, "Sc": {"effective_coordination_number": 5.14, "oxygen_bond_angstrom": 2.082, "share_of_its_oxygens_on_Si": 0.23, "share_of_its_oxygens_on_Hf": 0.84}}, "Si_O_Si_bridges": 41, "oxygens_on_one_Si": 14, "O_O_bonds": 0}, "structure_from_the_learned_potentials": {"cell_angstrom": [10.5, 10.5, 29.0], "elements": "Si O Si O O Si Si O Si O O O O Si O Si O O O O Si O Si O O Si Si Si O O O O Si O O Si O O O Si O O O Si O Si O O O O O O O Si Si O O O O O O O Si Si Si O Si O O Si O O O Hf O O O Hf Hf O Hf O O O O O O O O O O Hf O O O Hf O O O Hf O O O O O Hf O O O Hf O Hf O Hf Hf O Hf O O O O O Hf Hf O Hf Hf O O O Hf O Hf Hf O O Hf O O O Hf O Hf Hf Ga O O O O O O O O O Sc O Sc O Sc Sc O Ga Sc Sc", "tags": "00001100011011111111101000011110101011010100110101001100111000000000110012211121221212212221111111212211222122122122121112221111221221122122211111111111111111111111", "positions_angstrom": [[4.75, 7.036, 8.773], [2.42, 5.132, 6.027], [0.911, 1.338, 6.292], [9.968, 1.146, 5.523], [10.178, 2.395, 11.984], [7.163, 5.511, 9.391], [4.015, 5.354, 6.404], [6.361, 6.863, 8.983], [9.177, 10.267, 5.956], [10.13, 7.353, 9.826], [5.657, 0.892, 12.027], [8.077, 5.046, 8.125], [1.816, 4.265, 12.764], [4.194, 0.924, 11.277], [5.892, 4.624, 9.912], [9.886, 5.986, 10.651], [3.114, 4.544, 10.32], [10.3, 5.946, 12.246], [4.526, 0.974, 9.663], [1.62, 9.024, 9.8], [1.843, 4.901, 9.383], [4.184, 5.686, 8.013], [1.827, 9.315, 11.407], [8.884, 2.545, 8.237], [4.571, 6.675, 5.616], [6.017, 2.934, 6.379], [1.333, 4.062, 6.62], [7.105, 1.471, 11.512], [1.98, 7.888, 12.175], [4.931, 5.092, 12.22], [3.243, 10.137, 11.546], [9.097, 10.41, 7.596], [1.359, 0.536, 14.607], [2.568, 8.235, 5.636], [3.462, 2.234, 11.932], [8.727, 3.839, 7.264], [8.358, 0.59, 12.138], [7.06, 1.26, 9.882], [7.56, 3.459, 6.175], [7.436, 5.867, 15.244], [10.188, 4.301, 6.627], [7.301, 3.03, 12.009], [1.618, 2.688, 5.786], [0.97, 7.788, 8.988], [1.914, 6.476, 8.972], [9.918, 0.871, 11.582], [4.386, 8.223, 7.712], [0.59, 10.273, 11.946], [6.209, 0.022, 7.631], [9.798, 0.697, 9.982], [0.701, 8.116, 7.454], [10.209, 9.089, 5.435], [0.348, 4.799, 10.054], [2.848, 3.094, 13.186], [6.171, 10.5, 6.001], [0.667, 1.459, 7.891], [8.297, 5.628, 10.591], [2.239, 4.141, 16.137], [4.276, 6.834, 10.306], [5.818, 1.536, 5.54], [7.659, 10.104, 5.426], [1.819, 3.884, 8.142], [4.148, 8.184, 6.09], [5.887, 1.155, 8.741], [1.2, 8.951, 6.15], [4.926, 4.071, 5.987], [9.696, 1.158, 8.482], [5.078, 9.391, 5.5], [7.556, 0.076, 15.887], [4.558, 5.233, 10.696], [1.77, 10.483, 6.161], [5.759, 2.565, 7.95], [9.431, 7.336, 19.246], [4.232, 2.394, 23.15], [0.231, 9.398, 21.562], [6.73, 4.08, 19.875], [2.152, 9.749, 14.236], [5.309, 9.197, 19.418], [6.898, 7.644, 22.047], [3.663, 9.708, 18.427], [4.234, 5.893, 23.149], [3.088, 0.645, 23.572], [6.967, 2.613, 14.593], [5.53, 7.643, 23.52], [1.146, 2.609, 17.964], [0.234, 5.896, 21.562], [5.482, 9.397, 21.563], [2.849, 6.362, 14.113], [0.279, 4.144, 23.516], [8.008, 2.394, 21.758], [8.01, 5.895, 21.756], [0.789, 2.839, 15.963], [9.15, 2.226, 16.916], [8.882, 9.38, 17.994], [8.373, 4.99, 16.226], [0.275, 5.893, 19.49], [6.67, 2.421, 17.884], [1.295, 0.68, 19.866], [8.338, 4.144, 23.57], [7.838, 4.055, 17.903], [5.479, 2.396, 21.563], [3.09, 7.645, 23.571], [1.625, 5.976, 18.059], [1.363, 7.712, 19.951], [0.228, 2.393, 21.559], [9.483, 2.393, 23.146], [3.087, 4.145, 23.574], [4.139, 7.419, 19.378], [5.529, 4.143, 23.519], [9.486, 9.393, 23.15], [6.314, 9.113, 17.66], [9.483, 5.893, 23.147], [0.282, 0.645, 23.519], [3.78, 5.38, 15.657], [1.646, 4.145, 22.046], [2.76, 9.395, 21.76], [10.455, 2.393, 19.53], [5.482, 5.894, 21.562], [9.467, 4.209, 19.054], [6.658, 7.67, 19.896], [1.367, 4.117, 19.999], [8.34, 0.646, 23.574], [4.234, 9.395, 23.148], [6.896, 0.644, 22.048], [9.222, 0.844, 19.469], [10.351, 9.351, 19.358], [5.331, 5.758, 19.385], [3.739, 2.098, 18.368], [2.757, 2.395, 21.761], [2.761, 5.893, 21.76], [5.36, 2.488, 19.447], [5.53, 0.646, 23.521], [1.646, 0.644, 22.044], [2.589, 7.834, 18.113], [4.173, 4.156, 19.858], [8.008, 9.395, 21.766], [1.648, 7.644, 22.045], [6.291, 0.556, 19.755], [8.339, 7.642, 23.573], [0.281, 7.646, 23.518], [6.896, 4.144, 22.045], [4.287, 5.188, 17.599], [6.098, 4.01, 13.488], [8.541, 1.596, 15.098], [6.538, 9.048, 15.722], [6.858, 5.827, 18.054], [3.393, 7.416, 16.301], [9.876, 3.342, 14.604], [1.901, 2.042, 14.058], [1.175, 9.295, 17.882], [7.774, 5.29, 13.714], [4.072, 3.63, 14.169], [5.824, 5.387, 15.167], [7.563, 7.423, 15.77], [7.765, 0.532, 18.005], [1.642, 0.969, 16.174], [9.409, 3.978, 12.83], [5.238, 8.886, 14.552], [3.433, 8.306, 14.406], [7.807, 7.653, 18.087], [10.258, 0.644, 14.502], [1.675, 6.114, 12.738], [2.748, 4.024, 18.386], [2.334, 0.664, 18.089]]}, "structure_after_r2SCAN": {"cell_angstrom": [10.5, 10.5, 29.0], "elements": "Si O Si O O Si Si O Si O O O O Si O Si O O O O Si O Si O O Si Si Si O O O O Si O O Si O O O Si O O O Si O Si O O O O O O O Si Si O O O O O O O Si Si Si O Si O O Si O O O Hf O O O Hf Hf O Hf O O O O O O O O O O Hf O O O Hf O O O Hf O O O O O Hf O O O Hf O Hf O Hf Hf O Hf O O O O O Hf Hf O Hf Hf O O O Hf O Hf Hf O O Hf O O O Hf O Hf Hf Ga O O O O O O O O O Sc O Sc O Sc Sc O Ga Sc Sc", "tags": "00001100011011111111101000011110101011010100110101001100111000000000110012211121221212212221111111212211222122122122121112221111221221122122211111111111111111111111", "positions_angstrom": [[4.75, 7.036, 8.773], [2.42, 5.132, 6.027], [0.911, 1.338, 6.292], [9.968, 1.146, 5.523], [10.095, 2.274, 11.967], [7.144, 5.502, 9.384], [4.015, 5.354, 6.404], [6.361, 6.863, 8.983], [9.177, 10.267, 5.956], [10.131, 7.324, 9.834], [5.6, 0.802, 12.008], [8.077, 5.046, 8.125], [1.628, 4.052, 12.741], [4.139, 0.813, 11.242], [5.876, 4.614, 9.911], [9.85, 5.958, 10.658], [3.077, 4.553, 10.342], [10.202, 5.847, 12.263], [4.515, 0.904, 9.64], [1.612, 9.011, 9.81], [1.824, 4.906, 9.38], [4.184, 5.686, 8.013], [1.791, 9.189, 11.44], [8.884, 2.545, 8.237], [4.571, 6.675, 5.616], [6.017, 2.934, 6.379], [1.333, 4.062, 6.62], [7.062, 1.367, 11.522], [1.9, 7.703, 12.1], [4.874, 4.952, 12.23], [3.206, 10.025, 11.568], [9.097, 10.41, 7.596], [1.277, 0.273, 14.583], [2.568, 8.235, 5.636], [3.369, 2.119, 11.854], [8.727, 3.839, 7.264], [8.305, 0.45, 12.127], [7.047, 1.248, 9.889], [7.56, 3.459, 6.175], [7.18, 5.519, 15.357], [10.188, 4.301, 6.627], [7.267, 2.898, 12.082], [1.618, 2.688, 5.786], [0.97, 7.788, 8.988], [1.91, 6.472, 8.952], [9.868, 0.752, 11.561], [4.386, 8.223, 7.712], [0.523, 10.149, 11.967], [6.209, 0.022, 7.631], [9.776, 0.623, 9.961], [0.701, 8.116, 7.454], [10.209, 9.089, 5.435], [0.334, 4.796, 10.048], [2.653, 2.867, 13.127], [6.171, 10.5, 6.001], [0.667, 1.459, 7.891], [8.263, 5.61, 10.588], [1.909, 3.749, 16.124], [4.29, 6.811, 10.313], [5.818, 1.536, 5.54], [7.659, 10.104, 5.426], [1.819, 3.884, 8.142], [4.148, 8.184, 6.09], [5.887, 1.155, 8.741], [1.2, 8.951, 6.15], [4.926, 4.071, 5.987], [9.696, 1.158, 8.482], [5.078, 9.391, 5.5], [7.34, -0.292, 15.904], [4.54, 5.207, 10.708], [1.77, 10.483, 6.161], [5.759, 2.565, 7.95], [9.1, 6.856, 19.298], [3.85, 1.906, 23.21], [-0.15, 8.909, 21.622], [6.38, 3.6, 19.936], [1.942, 9.427, 14.166], [4.974, 8.737, 19.478], [6.516, 7.156, 22.108], [3.321, 9.243, 18.514], [3.852, 5.404, 23.209], [2.707, 0.156, 23.632], [6.658, 2.278, 14.596], [5.149, 7.154, 23.58], [0.794, 2.133, 17.959], [-0.148, 5.408, 21.622], [5.1, 8.908, 21.624], [2.674, 6.081, 14.118], [-0.103, 3.656, 23.577], [7.626, 1.906, 21.819], [7.628, 5.406, 21.817], [0.476, 2.408, 15.959], [8.801, 1.913, 16.909], [8.557, 8.916, 18.073], [8.082, 4.612, 16.34], [-0.074, 5.405, 19.546], [6.336, 1.949, 17.942], [0.941, 0.204, 19.908], [7.956, 3.656, 23.63], [7.515, 3.589, 17.959], [5.097, 1.907, 21.623], [2.708, 7.157, 23.631], [1.298, 5.5, 18.141], [1.012, 7.253, 20.007], [-0.153, 1.905, 21.619], [9.102, 1.905, 23.207], [2.706, 3.656, 23.635], [3.805, 6.951, 19.429], [5.148, 3.655, 23.58], [9.104, 8.905, 23.21], [6.016, 8.741, 17.728], [9.101, 5.405, 23.207], [-0.1, 0.157, 23.579], [3.472, 4.986, 15.694], [1.265, 3.656, 22.106], [2.378, 8.907, 21.82], [10.144, 1.927, 19.576], [5.1, 5.405, 21.622], [9.126, 3.742, 19.13], [6.308, 7.206, 19.952], [1.028, 3.619, 20.045], [7.958, 0.158, 23.634], [3.852, 8.906, 23.209], [6.515, 0.156, 22.109], [8.869, 0.428, 19.474], [10.034, 8.896, 19.404], [4.982, 5.283, 19.433], [3.4, 1.633, 18.443], [2.375, 1.907, 21.821], [2.379, 5.405, 21.82], [5.026, 2.011, 19.505], [5.148, 0.158, 23.581], [1.264, 0.155, 22.105], [2.245, 7.374, 18.197], [3.822, 3.686, 19.898], [7.627, 8.906, 21.826], [1.267, 7.156, 22.106], [5.949, 0.088, 19.842], [7.958, 7.153, 23.634], [-0.101, 7.157, 23.578], [6.514, 3.656, 22.106], [3.958, 4.729, 17.632], [5.895, 3.772, 13.526], [8.242, 1.292, 15.096], [6.314, 8.684, 15.807], [6.522, 5.357, 18.127], [3.064, 6.997, 16.389], [9.584, 3.051, 14.607], [1.753, 1.736, 13.934], [0.839, 8.852, 17.911], [7.564, 5.029, 13.823], [3.848, 3.395, 14.147], [5.572, 5.044, 15.245], [7.305, 7.06, 15.905], [7.426, 0.072, 18.041], [1.687, 0.671, 16.13], [9.273, 3.812, 12.855], [5.003, 8.53, 14.658], [3.199, 7.982, 14.547], [7.478, 7.19, 18.175], [10.167, 0.516, 14.718], [1.568, 5.92, 12.686], [2.418, 3.553, 18.411], [2.024, 0.208, 18.102]]}, "run_times": ["melt and quench of 2 cells with the learned potential PET-MAD, 64 runs (164 atoms): 4,152 to 5,146 s each on 4 vCPUs (AMD EPYC).", "r²SCAN relaxation, 127 runs (164 atoms): 97 to 1,127 s each on 16 vCPUs (AMD EPYC, Intel Xeon).", "HSE06 single point, 4 runs (164 atoms): 407 to 981 s each on 16 vCPUs (AMD EPYC, Intel Xeon)."]}